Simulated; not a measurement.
{"formula": "SrNiSi2", "space_group": "R-3m", "property": "relaxed structure and formation energy", "method": {"name": "r²SCAN", "program": "dft", "known_error": "On alloys and other crystals with few anions or none in our tests, it missed measured formation enthalpies by 0.05 eV per atom and volumes by 1.5% on average. Its competing phases and elements may have used one too. Put on one zero, their energies agreed within 0.13 meV per atom in nine of ten, but about one magnetic run in fifty ended in another state."}, "notes": ["A learned potential took the relaxation's first steps, and DFT finished it. No distortion of lower symmetry was looked for, except any that an order of spins or orbitals brings, so the crystal may be unstable against one.", "The hull is built from a list of measured and predicted phases of these elements, in the same method. Most of those were relaxed by a learned potential and then loosely by DFT, which in a few left the potential's cell as it was.", "In our tests the cohesive energies of 22 transition metals missed by 0.4 eV per atom on average, and a compound carries its elements' errors in proportion.", "The states at the Fermi level are averaged over about 0.1 eV."], "structure": {"cell": {"a": 3.909, "c": 17.166}, "sites": [["Sr", "3a", 0, 0, 0], ["Ni", "3b", 0, 0, 0.5], ["Si", "6c", 0, 0, 0.2039]], "relaxed_in": "r²SCAN", "before_relaxation": {"source": "a calculated one from the Alexandria database", "space_group": "R-3m", "cell": {"a": 3.947, "c": 17.046}, "sites": [["Sr", "3a", 0, 0, 0], ["Ni", "3b", 0, 0, 0.5], ["Si", "6c", 0, 0, 0.2038]]}}, "values": {"formation_energy_eV_per_atom": -0.575, "energy_above_hull_meV_per_atom": 0, "cohesive_energy_eV_per_atom": 4.52, "band_gap_eV": 0.0, "states_at_fermi_level_per_eV_per_atom": 0.29, "unenhanced_sommerfeld_coefficient_mJ_per_K2_per_mol_of_atoms": 0.68, "density_g_per_cm3": 4.44, "volume_Å3_per_atom": 18.93, "magnetic_order": "none", "dimensions_of_bonding": 3, "is_polar": false, "nearest_neighbours_Å": {"Ni–Si": 2.35, "Sr–Si": 3.17}, "neighbours": {"Sr": "8 Si (6 at 3.17 and 2 at 3.50 Å), 6 Ni at 3.64 Å and 6 Sr at 3.91 Å", "Ni": "6 Si at 2.35 Å", "Si": "3 Ni at 2.35 Å, 3 Si at 2.59 Å and 3 Sr at 3.17 Å [1 more Sr at 3.50 Å]"}, "shortest_distances_of_other_pairs_Å": {"Ni–Ni": 3.91}, "lowest_mixture_of_other_formulas": [{"formula": "Sr2NiSi3", "space_group": "Fmmm", "share_of_atoms": 0.75, "formation_energy_eV_per_atom": -0.56, "structure_is_from": "Alexandria"}, {"formula": "NiSi", "space_group": "Pnma", "share_of_atoms": 0.25, "formation_energy_eV_per_atom": -0.475, "structure_is_from": "the Materials Project"}], "energy_above_that_mixture_meV_per_atom": -36}, "notes_on_the_results": {"notes": ["The formation energy is relative to fcc Sr (ferromagnetic in r²SCAN, unlike the real metal; the moments lower it by about 8 meV per atom), ferromagnetic fcc Ni and diamond Si.", "Another structure of this formula, one built by analogy with a form of SrNiGe₂, in space group Cmcm, lies 54 meV per atom above the crystal.", "The relaxed crystal is itself among the listed phases, one from Alexandria.", "No lower state came from starting with parallel spins.", "Its electrons could fill whole bands, but these overlap the next by at least 1.78 eV."]}, "run_times": {"relaxation_and_ground_state": ["The learned potential PET-OMat, first guess at the structure, which DFT may not use (4 atoms): 12 s on 4 vCPUs (AMD EPYC).", "r²SCAN single point, 4 runs (4 atoms): from 5 s (500 k-points, light settings) to 12 s (500 k-points, spin-polarised, light settings) on 4 vCPUs (AMD EPYC), summing to 36 s.", "r²SCAN relaxation (4 atoms, 500 k-points, 5 steps): 14 s on 4 vCPUs (AMD EPYC).", "r²SCAN relaxation (4 atoms, 2,916 k-points, 5 steps): 9 s on 16 vCPUs (AMD EPYC).", "r²SCAN single point with band energies (4 atoms, 700 k-points, bands at 300 k-points): 14 s on 4 vCPUs (AMD EPYC).", "Together these used 7.5 vCPU-minutes."]}}